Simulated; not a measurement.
{"formula": "Ba3MgTa2O9", "space_group": "P-3m1", "property": "Seebeck coefficient against doping and temperature", "of": {"carriers": "electrons"}, "method": {"name": "Boltzmann equation at a constant relaxation time, on HSE06's bands with spin–orbit coupling, as our own script fitted them to its levels and r²SCAN's", "program": "The DFT code and BoltzTraP2 26.3.1"}, "notes": ["BoltzTraP2 interpolated the bands from 128 k-points that symmetry leaves distinct, and misses further points near the edges by about 3 meV.", "Each mass is that of one parabolic band with as many electrons and the same conductivity or Seebeck coefficient.", "The values without an axis are for grains of all orientations side by side.", "While one sign of carrier conducts, the coefficient depends on how the relaxation time changes with energy, and not on its length. The second set of values has scattering in proportion to the density of states, which in doped crystals missed measurements by more, nearly always falling short, and sometimes had the wrong sign.", "Doping only moves the Fermi level in the static crystal's bands, which is crude at 10²¹ per cm³. Phonon drag and polarons are left out, and whether the crystal can be so doped or so heated isn't calculated.", "The remaining notes are on the crystal's structure and ground state.", "In a wide-gap oxide of Ti, V, Nb, Ta, Mo or W, the gap in r²SCAN is typically 0 to 15% below the measured edge of absorption, by our tests."], "caution": "Some of these results are doubtful; see the notes after them.", "values": {"net_doping_per_cm3": [1e+18, 1e+19, 1e+20, 1e+21], "seebeck_coefficient_microvolt_per_K": {"300 K": [-464, -271, -121, -67], "600 K": [-605, -409, -235, -119], "900 K": [-698, -500, -312, -156]}, "seebeck_coefficient_with_scattering_by_density_of_states_microvolt_per_K": {"300 K": [-394, -204, -52, -22], "600 K": [-497, -301, -123, -40], "900 K": [-572, -375, -189, -68]}, "seebeck_coefficient_by_axis_microvolt_per_K": {"a": {"300 K": [-463, -271, -120, -68], "600 K": [-605, -409, -235, -123], "900 K": [-701, -503, -315, -162]}, "c": {"300 K": [-465, -272, -123, -63], "600 K": [-606, -410, -234, -109], "900 K": [-690, -492, -302, -140]}}, "conductivity_over_relaxation_time_1e18_per_ohm_m_s": {"300 K": [0.034, 0.33, 2.9, 24], "600 K": [0.029, 0.28, 2.7, 24], "900 K": [0.025, 0.25, 2.5, 22]}, "conductivity_over_relaxation_time_by_axis_1e18_per_ohm_m_s": {"a": {"300 K": [0.038, 0.37, 3.3, 27], "600 K": [0.032, 0.32, 3.0, 26], "900 K": [0.028, 0.28, 2.8, 25]}, "c": {"300 K": [0.026, 0.25, 2.3, 20], "600 K": [0.022, 0.22, 2.1, 18], "900 K": [0.019, 0.19, 1.9, 16]}}, "fermi_level_above_the_conduction_band_bottom_eV": {"300 K": [-0.07, -0.01, 0.08, 0.26], "600 K": [-0.21, -0.09, 0.04, 0.24], "900 K": [-0.39, -0.21, -0.03, 0.21]}, "conductivity_mass_in_electron_masses": {"300 K": [0.84, 0.85, 0.96, 1.2], "600 K": [0.99, 0.99, 1.0, 1.2], "900 K": [1.1, 1.1, 1.1, 1.3]}, "seebeck_mass_in_electron_masses": {"300 K": [0.79, 0.81, 0.98, 2.3], "600 K": [1.2, 1.2, 1.4, 2.2], "900 K": [1.6, 1.6, 1.7, 2.2]}, "highest_power_factor_over_relaxation_time_1e10_W_per_m_K2_s": {"300 K": 11, "600 K": 34, "900 K": 55}, "doping_at_that_power_factor_per_cm3": {"300 K": 1e+21, "600 K": 1e+21, "900 K": 1e+21}, "seebeck_coefficient_at_that_power_factor_microvolt_per_K": {"300 K": -67, "600 K": -119, "900 K": -156}, "with_a_coefficient_of_at_least_100_microvolt_per_K": {"highest_power_factor_over_relaxation_time_1e10_W_per_m_K2_s": {"300 K": 5.3}, "doping_at_that_power_factor_per_cm3": {"300 K": 2e+20}, "seebeck_coefficient_at_that_power_factor_microvolt_per_K": {"300 K": -100}}, "gap_of_these_bands_eV": 4.81}, "structure": {"cell": {"a": 5.781, "c": 7.103}, "sites": [["Ba", "1a", 0, 0, 0], ["Ba", "2d", "1/3", "2/3", 0.3363], ["Mg", "1b", 0, 0, 0.5], ["Ta", "2d", "1/3", "2/3", 0.823], ["O", "3e", 0.5, 0, 0], ["O", "6i", 0.1719, 0.8281, 0.6752]], "relaxed_in": "r²SCAN", "starting_structure": "a measured one from the Crystallography Open Database"}, "ground_state": {"method": "r²SCAN", "program": "dft", "energy_above_hull_meV_per_atom": 0, "magnetic_order": "none"}, "notes_on_the_results": {"notes": ["The bands are r²SCAN's, corrected by a fit to HSE06's own levels at 37 k-points. Near the edges the fit misses a point that is left out of it by about 3 meV, on average.", "The bands have a gap of 4.81 eV, against a gap of 3.80 eV in r²SCAN with spin–orbit coupling.", "Within 0.3 eV of their bottom, the conduction bands have minima at Γ (one valley) and at Γ (one valley, 0.15 eV higher).", "The highest power factor is sought among the dopings of 10¹⁷ to 10²¹ per cm³ that give the coefficient the carriers' own sign, and leave the Fermi level within 0.5 eV of the gap. At 300, 600 and 900 K it is still rising at one of those limits. At 300 K its coefficient is under 100 μV/K in size, so the carriers' own conduction of heat would leave a poor thermoelectric."], "on_the_method": {"known_error": "In our only tests with gaps over 1 eV in r²SCAN, on three oxides and TiCoSb, whose gaps reach 2.2 eV, it fell short of all 14 measured coefficients, typically by a third."}}, "run_times": {"this_property": ["r²SCAN+SOC single point with band energies, 4 runs (15 atoms, 4×4×4 k-mesh): from 9 s (bands at 6 k-points) to 31 s (bands at 66 k-points) on 16 vCPUs (AMD EPYC), summing to 82 s.", "Gaussian-process model of a hybrid's correction to the bands, 3 runs: 1 to 2 s each on 4 vCPUs (AMD EPYC), summing to 5 s.", "HSE06+SOC single point with band energies, 2 runs (15 atoms, 18 k-points, light settings): 82 s (bands at 13 k-points) and 2.5 min (bands at 18 k-points) on 16 vCPUs (AMD EPYC).", "BoltzTraP2, band interpolation and Boltzmann transport (15 atoms, 15 bands, 128 irreducible k-points): 5 s on 4 vCPUs (AMD EPYC).", "BoltzTraP2, band interpolation and search for valleys (15 atoms, 15 bands, 128 irreducible k-points): 2 s on 4 vCPUs (AMD EPYC).", "Together these used 85 vCPU-minutes."]}}